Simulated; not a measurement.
{"formula": "Rb2OsBr5Cl", "space_group": "I4mm", "property": "Mössbauer parameters", "of": {"nucleus": "189Os"}, "method": {"name": "r²SCAN+rVV10", "program": "dft", "known_error": "These runs use the DFT code's usual PAW data, as the ground state did."}, "notes": ["The parameters are for atoms at rest. Velocities are for the γ ray of 36.2 keV. The coupling is eQVzz, for the ground level's tabulated quadrupole moment Q of +860 mb (Stone, IAEA, INDC(NDS)-0833, 2021).", "The hyperfine field rests on the calculated magnetic order, leaves out its orbital and dipolar parts, which can be as large, and isn't given as a value. It has hardly been tested at this nucleus, and may be several times off.", "The isomer shift is against a source of ¹⁸⁹Ir, from the density at the nucleus by a straight line that is fitted to the measured shifts of 5 sites. So few sites, none of them in an alloy, make the known error itself unsure, and three of them are complex ions, which we calculated in salts of our own choice. We haven't compared this nucleus's calculated couplings with measured ones.", "Spin–orbit coupling is left out, which can move the gradients at and beside Os. In our tests it moved some heavy elements' by next to nothing, and Bi's in Bi₂Se₃ by over half.", "The gradients are those of the magnetic state, whose order, uneven filling of the orbitals or slight distortion can give a site a gradient or an asymmetry that the structure's symmetry forbids.", "The gradient at Os depends on how its open d shell is filled, which spin–orbit coupling, left out here, can change. In our tests on four salts of Fe with nearly degenerate d orbitals, the splittings were mostly 1.6 to 3 times too large.", "The remaining notes are on the crystal's structure and ground state.", "Without a U, the gap in r²SCAN+rVV10 of a compound with moments on an open d shell can be several times too narrow.", "With spin–orbit coupling a gap in r²SCAN+rVV10 is usually too narrow, so it needn't be nearer the real one than the gap without.", "The magnetic orders were compared without spin–orbit coupling, which is strong on Os, and can change which is lowest.", "r²SCAN+rVV10 can choose the wrong magnetic order, or give one to a crystal that really has none."], "caution": "The crystal's structure or ground state is in some doubt; see the notes after the results.", "structure": {"cell": {"a": 7.46, "c": 9.812}, "sites": [["Rb", "4b", 0, 0.5, 0], ["Os", "2a", 0, 0, 0.2508], ["Br", "2a", 0, 0, 0.0008], ["Br", "8c", 0.238, 0.238, 0.25], ["Cl", "2a", 0, 0, 0.4866]], "relaxed_in": "r²SCAN+rVV10", "starting_structure": "a calculated one from the Alexandria database"}, "values": {"sites": {"Os": {"isomer_shift_mm_per_s": 0.99, "quadrupole_coupling_mm_per_s": 22.09, "Vzz_1e21_V_per_m2": 31.0, "asymmetry": 0, "Vzz_axis": "along c (along its bonds to Br and Cl)", "contact_hyperfine_field_T": null}}}, "ground_state": {"method": "r²SCAN+rVV10", "program": "dft", "energy_above_hull_meV_per_atom": 0, "magnetic_order": "antiferromagnetic"}, "notes_on_the_results": {"notes": ["At Os the calculation gives a contact hyperfine field of size 47.7 T.", "By Löwdin's projections in the DFT code, Os's d orbitals hold 6.48 electrons, and dxy + dx²−y² − (dxz + dyz)/2 − dz² is +0.67, with z along the axis of Vzz. These counts move charge from anions to cations, so they compare only between sites with like neighbours, and to about 0.03 electron. A positive imbalance makes Vzz more positive, but uneven p orbitals, which aren't counted, often outweigh it.", "The remaining notes are on the crystal's structure and ground state.", "By the formula's charges, its Os has four 5d electrons, and in an octahedron spin–orbit coupling usually leaves such an ion with no moment (J = 0). So the real crystal may well have no moments on Os, and no order of them. In our tests K₂OsBr₆ and Ba₂YIrO₆ kept their moments even with the coupling, though both are really non-magnetic (Warzanowski et al., doi:10.1103/PhysRevB.108.125120, 2023; and Hammerath et al., arXiv:1707.06027, 2017)."]}, "run_times": {"this_property": ["r²SCAN+rVV10 single point with electric field gradients (18 atoms, 192 k-points, spin-polarised): 4.5 min on 4 vCPUs (Intel Xeon).", "r²SCAN+rVV10 single point (18 atoms, 192 k-points, spin-polarised): 31 s on 16 vCPUs (AMD EPYC).", "Together these used 26 vCPU-minutes."]}}